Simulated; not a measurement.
{"formula": "C19H16N2O2", "space_group": "P-1", "property": "orbital make-up of the electronic states", "method": {"name": "r²SCAN+rVV10, with Löwdin's projections of the states", "program": "our DFT code", "known_error": "In our tests on 61 crystals, our DFT code and VASP agreed within 0.05 eV on a centre and 1 point on a share nine times in ten, but another choice of orbitals often changes a share by 10 to 60% of itself, and typically moves a centre by 0.1 eV, or by 0.3 for an early metal's d and 0.7 for a metal's p."}, "notes": ["Our DFT code projects the states on free atoms' orbitals, made orthogonal by Löwdin's method, and our own script averages over energy, so counts and shares are approximate.", "A shell's centre is the mean energy of the middle 80% of its filled states, over all its element's atoms, and its marks are the means around their 10% and 90% points. Its count includes its share of the bonds, so a formally empty shell has one too.", "What a shell has below the lowest energy that is counted, as in the 2s bands of N, O and F, is left out, so its count can be short.", "Energies are from the valence-band top, and states are counted down to −12 eV. A shell may have gaps between its marks, so its centre is a mean and needn't be a level. Weight in a distant band can pull a mark far out, and the centre too.", "The shares of the highest filled and the lowest empty state are means over any states that are degenerate with them. Those within 0.3 eV can differ, since a flatter band nearby can outweigh that state.", "The rest of the states lies in shells that aren't named, such as most elements' outer s, or in no orbital, as between the atoms.", "The remaining notes are on the crystal's structure and ground state.", "In a crystal of molecules, the gap in r²SCAN+rVV10 was typically 35 to 45% narrower than by G₀W₀ in our tests."], "values": {"filled_shells": {"C 2p": {"electrons_per_atom": 2.8, "centre_eV": -4.69, "lower_mark_eV": -9.2, "upper_mark_eV": -1.0}, "H 1s": {"electrons_per_atom": 0.7, "centre_eV": -5.4, "lower_mark_eV": -9.8, "upper_mark_eV": -2.7}, "O 2p": {"electrons_per_atom": 4.4, "centre_eV": -4.06, "lower_mark_eV": -8.1, "upper_mark_eV": -1.4}, "N 2p": {"electrons_per_atom": 3.3, "centre_eV": -3.64, "lower_mark_eV": -9.4, "upper_mark_eV": -0.1}}, "shares_within_0.3_eV_of_the_valence_band_top_percent": {"N 2p": 42, "C 2p": 42, "O 2p": 2, "H 1s": 1, "the rest": 13}, "shares_within_0.3_eV_of_the_conduction_band_bottom_percent": {"C 2p": 57, "N 2p": 29, "O 2p": 9, "H 1s": 1, "the rest": 4}, "shares_of_the_highest_filled_state_percent": {"C 2p": 43, "N 2p": 41, "O 2p": 2, "H 1s": 1, "the rest": 12}, "shares_of_the_lowest_empty_state_percent": {"C 2p": 52, "N 2p": 32, "O 2p": 10, "H 1s": 1, "the rest": 5}}, "structure": {"cell": {"a": 8.942, "b": 9.428, "c": 9.214, "alpha": 91.77, "beta": 102.8, "gamma": 105.87}, "sites": [["C", "2i", 0.0302, 0.0023, 0.2121], ["C", "2i", 0.0629, 0.8805, 0.153], ["C", "2i", 0.1201, 0.6845, 0.4734], ["C", "2i", 0.1442, 0.5859, 0.2433], ["C", "2i", 0.1468, 0.1389, 0.2432], ["C", "2i", 0.1944, 0.8266, 0.5735], ["C", "2i", 0.2106, 0.6225, 0.1092], ["C", "2i", 0.2114, 0.8933, 0.1213], ["C", "2i", 0.2376, 0.5097, 0.0297], ["C", "2i", 0.2459, 0.7642, 0.0572], ["C", "2i", 0.2949, 0.1525, 0.2118], ["C", "2i", 0.3048, 0.5425, 0.9071], ["C", "2i", 0.3268, 0.0312, 0.149], ["C", "2i", 0.3377, 0.4301, 0.8141], ["C", "2i", 0.3404, 0.2917, 0.8629], ["C", "2i", 0.3661, 0.4599, 0.673], ["C", "2i", 0.3704, 0.186, 0.7739], ["C", "2i", 0.3943, 0.3536, 0.5838], ["C", "2i", 0.397, 0.2163, 0.6336], ["H", "2i", 0.0285, 0.2257, 0.87], ["H", "2i", -0.0074, 0.6673, 0.4239], ["H", "2i", 0.0865, 1.0096, 0.7662], ["H", "2i", 0.1215, 0.2343, 0.2901], ["H", "2i", 0.1331, 0.5878, 0.531], ["H", "2i", 0.1439, 0.8187, 0.6712], ["H", "2i", 0.1721, 0.9203, 0.5148], ["H", "2i", 0.2077, 0.3989, 0.065], ["H", "2i", 0.3234, 0.8454, 0.6141], ["H", "2i", 0.322, 0.2655, 0.9723], ["H", "2i", 0.3641, 0.5668, 0.6344], ["H", "2i", 0.3725, 0.0798, 0.8153], ["H", "2i", 0.3879, 0.2578, 0.2348], ["H", "2i", 0.4129, 0.3775, 0.4739], ["H", "2i", 0.4418, 0.0437, 0.1227], ["H", "2i", 0.4199, 0.1342, 0.5634], ["O", "2i", 0.049, 0.4679, 0.2497], ["O", "2i", 0.2013, 0.6959, 0.3519], ["N", "2i", 0.3127, 0.7887, 0.9402], ["N", "2i", 0.3442, 0.6815, 0.8687]], "relaxed_in": "r²SCAN+rVV10", "starting_structure": "a measured one from the Crystallography Open Database"}, "ground_state": {"method": "r²SCAN+rVV10", "program": "our DFT code", "energy_above_hull_meV_per_atom": 222, "magnetic_order": "none"}, "notes_on_the_results": {"notes": ["The remaining notes are on the crystal's structure and ground state.", "Its volume ends 9% smaller than in the measured structure from which it began. The calculation leaves out thermal and zero-point expansion."]}, "run_times": {"this_property": ["Our DFT code, r²SCAN+rVV10 single point with density of states (78 atoms, 3×3×3 k-mesh, 294-point k-mesh for the density of states): 7.3 min on 16 vCPUs (Intel Xeon)."]}}